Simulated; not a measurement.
{"formula": "AgBiP2Se6", "space_group": "R-3", "property": "electronic permittivity and Born charges", "method": {"name": "HSE06 perturbation theory, with the ions held, on the structure from r²SCAN+rVV10", "program": "dft", "known_error": "In our tests of HSE06 on 19 crystals without moments, the electronic permittivity was typically 2% from the measured one, and at worst 35% too low."}, "notes": ["Those differ slightly, which adds to the error of any difference between the runs, and can by itself fail a check.", "The structure's stability wasn't tested in HSE06.", "The values leave out spin–orbit coupling.", "The remaining notes are on the crystal's structure and ground state.", "r²SCAN+rVV10 puts Cu's and Ag's filled d levels too high, so such a compound's gap is typically 0.6 to 1.1 eV too narrow, and can close.", "With spin–orbit coupling a gap in r²SCAN+rVV10 is usually too narrow, so it needn't be nearer the real one than the gap without."], "caution": "Some of these results are doubtful; see the notes after them.", "values": {"electronic_permittivity": null, "refractive_index": null, "principal_refractive_indices": null, "birefringence": null, "reflectance_below_the_gap": null, "electronic_polarisability_Å3_per_formula_unit": null, "electronic_permittivity_tensor": null, "born_charges_e": null}, "structure": {"cell": {"a": 6.665, "c": 40.044}, "sites": [["Ag", "6c", 0, 0, 0.0932], ["Bi", "6c", 0, 0, 0.4125], ["P", "6c", 0, 0, 0.2223], ["P", "6c", 0, 0, 0.2789], ["Se", "18f", 0.0009, 0.3746, 0.6274], ["Se", "18f", 0.0113, 0.6475, 0.8716]], "relaxed_in": "r²SCAN+rVV10", "starting_structure": "a measured one from the Crystallography Open Database"}, "ground_state": {"method": "r²SCAN+rVV10", "program": "dft", "energy_above_hull_meV_per_atom": 0, "magnetic_order": "none"}, "notes_on_the_results": {"notes": ["The numbers that follow are only as calculated, and are too unsure to count as results. The response to a field didn't converge with the k-points of our usual mesh, and a run on a finer one gave no result.", "Electronic permittivity ε∞, with the ions held: 9.34 in the plane of a and b and 5.72 along c, with a mean of 8.13. Well below the gap and above the vibrations, the mean gives a refractive index of 2.852, and the birefringence is 0.666, with the lower index for a field along c.", "Born charges in e, as means over directions: Ag +1.44 (principal values +0.69, +1.82 and +1.82), Bi +4.92 (principal values +2.83, +5.97 and +5.97), P1 +1.82 (principal values +0.03, +2.72 and +2.72), P2 +1.75 (principal values +0.09, +2.58 and +2.58), Se1 −1.66 (principal values −3.22, −1.43 and −0.33), Se2 −1.65 (principal values −3.09, −1.40 and −0.47).", "The remaining notes are on the crystal's structure and ground state.", "The ground state's band edges weren't searched for again with spin–orbit coupling, so its gap with that may be too wide."]}, "run_times": {"this_property": ["HSE06 single point (20 atoms, 16 k-points): 36 s on 16 vCPUs (AMD EPYC).", "HSE06 DFPT permittivity and Born charges with their ground state (20 atoms, 16 k-points): 29 min on 32 vCPUs (AMD EPYC).", "r²SCAN DFPT permittivity and Born charges with their ground state (20 atoms, 16 k-points): 4.4 min on 16 vCPUs (AMD EPYC).", "r²SCAN DFPT permittivity and Born charges with their ground state (20 atoms, 32 k-points, further k-points of its own for the field's response): 3.0 min on 16 vCPUs (AMD EPYC).", "HSE06 DFPT permittivity and Born charges with their ground state, unfinished (20 atoms, 49 k-points): 10 h on 32 vCPUs (AMD EPYC).", "Together these used 338 vCPU-hours."]}}